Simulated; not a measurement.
{"formula": "BaSrAg2S2F2", "space_group": "P4mm", "property": "Raman spectrum", "method": {"name": "harmonic modes at Γ, from force constants, Born charges and Raman tensors by perturbation theory in r²SCAN, with Placzek's formula for a powder's areas at 532 nm and 300 K, off resonance", "program": "The DFT code, with our own scripts for the modes, their symmetries and their areas", "known_error": "In our tests on 40 insulators, half of 110 measured Raman lines were met within 1.4%, and nine in ten within 7%; the line of largest area was the one that is measured strongest in 8 of 10 crystals (whose spectra we took from memory), and no efficiency was set against a measured one."}, "notes": ["Strongest means of largest area. Widths aren't calculated, and a narrow line may stand taller.", "Only a few kinds of bond are examined in naming a mode's motion, so it may also stretch others.", "Stability away from Γ wasn't calculated.", "The remaining notes are on the crystal's structure and ground state.", "r²SCAN puts Cu's and Ag's filled d levels too high, so such a compound's gap is typically 0.6 to 1.1 eV too narrow, and can close."], "caution": "Some of these results are doubtful; see the notes after them.", "structure": {"cell": {"a": 4.155, "c": 9.253}, "sites": [["Ag", "2c", 0.5, 0, 0], ["Ba", "1a", 0, 0, 0.3447], ["Sr", "1b", 0.5, 0.5, 0.666], ["S", "1a", 0, 0, 0.8176], ["S", "1b", 0.5, 0.5, 0.1862], ["F", "2c", 0.5, 0, 0.5192]], "relaxed_in": "r²SCAN", "starting_structure": "a calculated one from the Open Quantum Materials Database"}, "values": {"lines_allowed_by_symmetry": 14, "strongest_line_cm-1": 60, "strongest_line_percent_of_area": 43, "strongest_line_efficiency_1e-9_per_cm_per_sr": 350, "total_efficiency_1e-9_per_cm_per_sr": 820, "lines": [{"frequency_cm-1": 39, "symmetry": "E", "area_percent_of_strongest": null, "kinetic_energy_and_motion": "Ag 60%, Ba 20%"}, {"frequency_cm-1": 60, "symmetry": "B1", "area_percent_of_strongest": 100, "kinetic_energy_and_motion": "Ag 100%"}, {"frequency_cm-1": 86, "symmetry": "E", "area_percent_of_strongest": 29, "kinetic_energy_and_motion": "Ag 48%, Sr 21%, Ba 18%"}, {"frequency_cm-1": 90, "symmetry": "A1", "area_percent_of_strongest": 2, "kinetic_energy_and_motion": "Ag 47%, Ba 30%, Sr 16%"}, {"frequency_cm-1": 97, "symmetry": "E", "area_percent_of_strongest": 16, "kinetic_energy_and_motion": "Ag 39%, Sr 37%, Ba 18%"}, {"frequency_cm-1": 126, "symmetry": "E", "area_percent_of_strongest": "<1", "kinetic_energy_and_motion": "S 80%"}, {"frequency_cm-1": 152, "symmetry": "A1", "area_percent_of_strongest": 16, "kinetic_energy_and_motion": "Sr 55%, Ba 38%"}, {"frequency_cm-1": 167, "symmetry": "A1", "area_percent_of_strongest": 1, "kinetic_energy_and_motion": "S 68%"}, {"frequency_cm-1": 186, "symmetry": "E", "area_percent_of_strongest": 27, "kinetic_energy_and_motion": "S 87%"}, {"frequency_cm-1": 217, "symmetry": "E", "area_percent_of_strongest": "<1", "kinetic_energy_and_motion": "F 85%; stretches Sr–F and Ba–F"}, {"frequency_cm-1": 222, "symmetry": "B1", "area_percent_of_strongest": 23, "kinetic_energy_and_motion": "F 100%; stretches Ba–F and Sr–F"}, {"frequency_cm-1": 251, "symmetry": "A1", "area_percent_of_strongest": 13, "kinetic_energy_and_motion": "S 94%"}, {"frequency_cm-1": 280, "symmetry": "E", "area_percent_of_strongest": 5, "kinetic_energy_and_motion": "F 98%; stretches Sr–F and Ba–F"}, {"frequency_cm-1": 305, "symmetry": "A1", "area_percent_of_strongest": "<1", "kinetic_energy_and_motion": "F 75%, S 17%; stretches Ba–F and Sr–F"}], "optical_modes_by_where_symmetry_allows_them": {"Raman": "2B1", "Raman and infrared": "5A1 + 7E"}, "mean_electronic_permittivity": 4.7}, "ground_state": {"method": "r²SCAN", "program": "dft", "energy_above_hull_meV_per_atom": 6, "magnetic_order": "none"}, "notes_on_the_results": {"notes": ["Its lines under 50 cm⁻¹ aren't counted among the strongest, in the shares or in the efficiencies. They lie close to the laser's own line, and their areas go nearly as the inverse square of an unsure frequency. As calculated, and in percent of the strongest line above 50 cm⁻¹, the area is 2 at 39 cm⁻¹.", "In the vibration at 60 cm⁻¹, with the largest move of an atom taken as 0.1 Å, the first-order changes of length include −0.06 to +0.06 Å for Ag–S (2.68 to 2.70 Å long).", "For the three strongest lines above 50 cm⁻¹, the sites with at least 15% of the kinetic energy are: Ag (100%) in the B1 line at 60 cm⁻¹; Ag (48%), Sr (21%) and Ba (18%) in the E line at 86 cm⁻¹; S2 (55%) and S1 (32%) in the E line at 186 cm⁻¹. An element's sites are numbered in the structure's order.", "With a least direct gap of only 1.77 eV in r²SCAN, the Raman strengths are rough, and in our test a gap of 1.2 eV gave ZnO the wrong strongest line. They grow fast as a gap narrows, so any error in the gap shows in them, and a laser of 2.33 eV that is near the real gap, or above it, gives other strengths, by resonance.", "Polar modes are given at their transverse frequencies, with only the Raman area that is scattered within about 15 cm⁻¹ of those. Their longitudinal and oblique waves scatter at other frequencies, up to 366 cm⁻¹, and are left out of the lines, the total and the shares."]}, "run_times": {"this_property": ["r²SCAN DFPT Γ-point phonons, permittivity and Born charges with their ground state (8 atoms, 100 k-points, further k-points of its own for the field's response): 49 s on 16 vCPUs (Intel Xeon).", "r²SCAN DFPT Raman tensors and χ⁽²⁾ with their ground state (8 atoms, 108 k-points, 256-point k-mesh for the density and further k-points of its own for the field's response): 4.2 min on 16 vCPUs (Intel Xeon).", "Together these used 81 vCPU-minutes."]}}